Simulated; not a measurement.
{"formula": "Ru2MnGa", "space_group": "Fm-3m", "property": "surface energy and work function", "of": {"face": "(1 1 1)", "termination": "half a plane of Ga, with Ru at 0.86 Å beneath it as cut"}, "method": {"name": "r²SCAN on a slab", "program": "dft", "known_error": "In our r²SCAN tests on four faces of Fe and Ni, work functions were 0.25 to 1.0 eV too low, and Fe's mean surface energy matched measurement; other magnets' are untested."}, "notes": ["Those differ slightly, which adds to the error of any difference between the runs, and can by itself fail a check.", "The slab was started in the crystal's magnetic order, and no other was tried at the face.", "The surface stress is rough: in our test on one face of a metal, it went from 0.8 to 1.9 N/m with the mesh and the thickness.", "The moments are sizes, for each element's outermost atoms, however deep those lie. Each is within a sphere whose radius is about 0.4 of its atom's shortest bond, so a change in that bond at the face changes the value by that alone.", "The cut leaves half of one plane on each side, and a face that ends in a whole plane can have very different values.", "The cut breaks 26.0 Ru–Ga (2.58 Å), 19.5 Mn–Ga (2.98 Å), 19.5 Ru–Ru (2.98 Å) and 13.0 Ru–Mn (2.58 Å) bonds per nm², for the two new faces together.", "The slab is bare and stoichiometric. A learned potential (PET-OMat) chose its cut and starting positions, from which r²SCAN relaxed it. A reconstruction may have been missed, and no other thickness was tried.", "The remaining notes are on the crystal's structure and ground state.", "r²SCAN can give a metal moments that are too large, or that the real one lacks, and can choose the wrong order."], "structure": {"cell": {"a": 5.958}, "sites": [["Ru", "8c", 0.25, 0.25, 0.25], ["Mn", "4a", 0, 0, 0], ["Ga", "4b", 0.5, 0.5, 0.5]], "relaxed_in": "r²SCAN", "starting_structure": "a calculated one from the Materials Cloud three-dimensional crystals database, as copied in the data set Massive Atomic Diversity", "slab": {"atoms": 32, "thickness_A": 13.7, "surface_cell": {"a": 4.22, "b": 7.3, "gamma": 90.0}}}, "values": {"surface_energy_J_per_m2": 3.01, "work_function_eV": 4.59, "tensile_surface_stress_averaged_over_directions_N_per_m": 1.3, "outer_atoms_move_out_from_slab_middle_A": {"Ga": -0.09}, "moment_within_spheres_of_topmost_atoms_μB": {"Mn": 3.37}, "their_moment_within_spheres_in_the_crystal_μB": {"Mn": 3.02}}, "ground_state": {"method": "r²SCAN", "program": "dft", "energy_above_hull_meV_per_atom": 0, "magnetic_order": "antiferromagnetic"}, "notes_on_the_results": {"notes": ["Another cut of this face gives 3.0 J/m², as the mean of its two sides.", "Another cut of this face gives 2.79 J/m², as the mean of its two sides."]}, "run_times": {"this_property": ["The learned potential PET-OMat, first guess at the structure, which DFT may not use (8 atoms): 10 s on 4 vCPUs (AMD EPYC).", "The learned potential PET-OMat, screening and relaxations of candidate slabs, 3 runs (at most 96 atoms): from 23 s (1 face) to 65 s (7 faces) on 16 vCPUs (AMD EPYC), summing to 1.9 min.", "r²SCAN relaxation in a fixed cell, 5 runs (spin-polarised, cell with vacuum): from 35 s (16 atoms, 81 k-points, 6 steps) to 2.8 min (32 atoms, 45 k-points, 5 steps) on 16 vCPUs (AMD EPYC), summing to 8.9 min.", "r²SCAN single point, 8 runs (spin-polarised): from 21 s (8 atoms, 1,690 k-points) to 4.3 min (32 atoms, 104 k-points, cell with vacuum) on 16 vCPUs (AMD EPYC), summing to 17 min.", "r²SCAN single point (16 atoms, 169 k-points, spin-polarised, cell with vacuum): 57 s on 16 vCPUs (AMD EPYC).", "Together these used 7.7 vCPU-hours.", "These runs were for 5 cuts of its faces together."]}}